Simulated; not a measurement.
{"formula": "Rb2TlPuCl6", "space_group": "P2_1/c", "property": "magnetic ground state among collinear orders", "method": {"name": "r²SCAN+U (U = 1 eV on Pu)", "program": "dft", "known_error": "Our tests don't give its error for the magnetic order of a compound of Np or Pu, and it can choose the wrong order, or give one to a crystal that really has none."}, "notes": ["The moments are spins alone, and a site's is that within a sphere whose radius is about 0.4 of its atom's shortest bond.", "The values with spin–orbit coupling rest on a further run, with no atom moved and the spins started along c. All the others leave it out. A small change in an actinide's spin doesn't show that the coupling matters little.", "The moments on plutonium are the spins alone, without the orbital moment, which opposes the spin and is usually as large or larger. The real moments on plutonium, and their order, may be quite different, or they may vanish. With five 5f electrons plutonium's real moment is about 1 μB at most, and with six it is zero, so a larger spin here doesn't mean a larger real moment.", "With spin–orbit coupling a gap in r²SCAN+U is usually too narrow, so it needn't be nearer the real one than the gap without."], "caution": "Some of these results are doubtful; see the notes after them.", "structure": {"cell": {"a": 7.667, "b": 8.243, "c": 13.08, "beta": 123.18}, "sites": [["Rb", "4e", 0.213, 0.0764, 0.7441], ["Tl", "2a", 0, 0, 0], ["Pu", "2d", 0.5, 0, 0.5], ["Cl", "4e", 0.1568, 0.1775, 0.4473], ["Cl", "4e", 0.2617, 0.7247, 0.4299], ["Cl", "4e", 0.3924, 0.0527, 0.2671]], "relaxed_in": "r²SCAN+U (U = 1 eV on Pu)", "starting_structure": "a calculated one from the Alexandria database"}, "values": {"magnetic_order": "ferromagnetic", "kind_of_order_is_decided_in_this_method": false, "net_moment_μB_per_formula_unit": 5.0, "magnetisation_T": 0.17, "site_moments_μB": {"Pu": 4.71}, "with_spin_orbit": {"sizes_of_spin_moments_μB": {"Pu": 4.55}, "net_spin_moment_μB_per_formula_unit": 4.85}, "without_it_on_the_same_k_points": {"sizes_of_spin_moments_μB": {"Pu": 4.71}, "net_spin_moment_μB_per_formula_unit": 5.0}, "list_of_orders": [{"order": "parallel spins", "energy_meV_per_magnetic_atom": 0}, {"order": "spins opposed in all of the Pu–Pu pairs at 7.67 Å and none at 7.73 Å", "energy_meV_per_magnetic_atom": 0.0}, {"order": "spins opposed in all of the Pu–Pu pairs at 7.67 Å and half at 7.73 Å", "energy_meV_per_magnetic_atom": 0.1}, {"order": "spins opposed in none of the Pu–Pu pairs at 7.67 Å and half at 7.73 Å", "energy_meV_per_magnetic_atom": 0.1}]}, "ground_state": {"method": "r²SCAN+U", "program": "dft", "energy_above_hull_meV_per_atom": 24}, "notes_on_the_results": {"notes": ["By their coarse meshes of k-points, the list's energies can be several meV off.", "The magnetic order is undecided, since the lowest states are too close to rank with confidence. One of them has opposed spins and no net moment, and the values are for another. The spins lie 7.7 Å or more apart and hardly couple, so they would be paramagnetic at all but the lowest temperatures.", "This is the lowest state found from six collinear starts. The list's distances and energies, per Pu, are from rougher runs with fewer k-points, on the structure relaxed from parallel spins. The list leaves out further states, from +0.1 up.", "The electrons with a U may settle in several states, and this is the lowest that a search found in this cell."]}}